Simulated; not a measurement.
{"formula": "RhGa12Al6", "space_group": "P-1", "property": "relaxed structure and formation energy", "method": {"name": "r²SCAN", "program": "dft", "known_error": "On alloys and other crystals with few anions or none in our tests, it missed measured formation enthalpies by 0.05 eV per atom and volumes by 1.5% on average. Its competing phases and elements may have used any of our builds. Put on one zero, their energies agreed within 0.13 meV per atom in nine of ten, but about one magnetic run in fifty ended in another state."}, "notes": ["The hull is built from a list of measured and predicted phases of these elements, in the same method. Most of those were relaxed by a learned potential and then loosely by DFT, which in a few left the potential's cell as it was.", "In our tests the cohesive energies of 22 transition metals missed by 0.4 eV per atom on average, and a compound carries its elements' errors in proportion.", "The states at the Fermi level are averaged over about 0.1 eV.", "A label such as Ga1 counts that element's sites, in the structure's order.", "The formation energy is relative to fcc Rh, α-Ga and fcc Al.", "Our list of phases has no other structure of this formula, so none was compared."], "values": {"formation_energy_eV_per_atom": -0.044, "energy_above_hull_meV_per_atom": 106, "cohesive_energy_eV_per_atom": 3.26, "band_gap_eV": 0.0, "states_at_fermi_level_per_eV_per_atom": 0.31, "unenhanced_sommerfeld_coefficient_mJ_per_K2_per_mol_of_atoms": 0.73, "density_g_per_cm3": 5.43, "volume_Å3_per_atom": 17.72, "magnetic_order": "none", "dimensions_of_bonding": 3, "is_polar": false, "nearest_neighbours_Å": {"Rh–Al": 2.5, "Rh–Ga": 2.54, "Ga–Ga": 2.59, "Ga–Al": 2.67}, "neighbours": {"Rh": "6 Al (2 at 2.50, 2 at 2.51 and 2 at 2.52 Å) and 2 Ga at 2.54 Å", "Ga1": "3 Al (1 at 2.67, 1 at 2.72 and 1 at 2.88 Å) and 6 Ga (4 at 2.70 to 2.79 and 2 at 3.23 to 3.28 Å)", "Ga2": "8 Ga at 2.60 to 3.28 Å and 1 Al at 2.69 Å [1 more Al at 3.23 Å]", "Ga3": "6 Ga (5 at 2.65 to 2.81 and 1 at 3.20 Å) and 3 Al (1 at 2.69, 1 at 2.71 and 1 at 2.73 Å)", "Ga4": "7 Ga at 2.65 to 3.27 Å and 3 Al (2 at 2.88 and 1 at 2.89 Å)", "Ga5": "1 Rh at 2.54 Å, 3 Ga (1 at 2.66, 1 at 2.73 and 1 at 3.07 Å) and 5 Al at 2.68 to 3.10 Å", "Ga6": "6 Ga at 2.59 to 3.07 Å and 2 Al at 2.70 and 2.72 Å", "Al1": "1 Rh at 2.51 Å, 5 Ga at 2.70 to 3.10 Å and 3 Al (1 at 2.79, 1 at 2.80 and 1 at 2.88 Å)", "Al2": "1 Rh at 2.52 Å, 6 Ga at 2.67 to 2.97 Å and 2 Al at 2.88 and 2.90 Å", "Al3": "1 Rh at 2.50 Å, 6 Ga at 2.69 to 2.88 Å and 3 Al (1 at 2.79, 1 at 2.80 and 1 at 2.90 Å)"}, "lowest_mixture_of_other_formulas": [{"formula": "Ga", "share_of_atoms": 0.632}, {"formula": "Rh2Al9", "space_group": "P2_1/c", "share_of_atoms": 0.289, "formation_energy_eV_per_atom": -0.517, "structure_is_from": "the Materials Project"}, {"formula": "Al", "share_of_atoms": 0.079}], "energy_above_that_mixture_meV_per_atom": 106}, "structure": {"cell": {"a": 5.439, "b": 8.12, "c": 8.126, "alpha": 100.23, "beta": 99.82, "gamma": 102.44}, "sites": [["Rh", "1a", 0, 0, 0], ["Ga", "2i", 0.1169, 0.2054, 0.5263], ["Ga", "2i", 0.2163, 0.5056, 0.4133], ["Ga", "2i", 0.2534, 0.5202, 0.765], ["Ga", "2i", 0.2678, 0.533, 0.0949], ["Ga", "2i", 0.323, 0.8813, 0.1776], ["Ga", "2i", 0.3953, 0.84, 0.4977], ["Al", "2i", 0.2054, 0.85, 0.7847], ["Al", "2i", 0.2458, 0.2166, 0.8608], ["Al", "2i", 0.3231, 0.2328, 0.226]], "relaxed_in": "r²SCAN", "before_relaxation": {"source": "a calculated one from the Alexandria database", "space_group": "P-1", "cell": {"a": 5.498, "b": 8.178, "c": 8.29, "alpha": 101.71, "beta": 100.58, "gamma": 102.49}, "sites": [["Rh", "1a", 0, 0, 0], ["Ga", "2i", 0.1304, 0.189, 0.5266], ["Ga", "2i", 0.23, 0.4995, 0.4287], ["Ga", "2i", 0.2348, 0.5099, 0.7676], ["Ga", "2i", 0.2609, 0.5315, 0.103], ["Ga", "2i", 0.3206, 0.8804, 0.1754], ["Ga", "2i", 0.3786, 0.8401, 0.4982], ["Al", "2i", 0.1926, 0.8397, 0.7855], ["Al", "2i", 0.245, 0.2135, 0.8649], ["Al", "2i", 0.3409, 0.2393, 0.2242]]}}, "notes_on_the_results": {"notes": ["DFT reaches this structure both by itself and after a learned potential has taken the relaxation's first steps. No distortion of lower symmetry was looked for, except any that an order of spins or orbitals brings, so the crystal may be unstable against one.", "No moments survive from a start with parallel spins."]}, "run_times": {"relaxation_and_ground_state": ["The learned potential PET-MAD, first guess at the structure, which DFT may not use (19 atoms): 24 s on 4 vCPUs (AMD EPYC).", "r²SCAN single point, 8 runs (19 atoms): from 12 s (112 k-points, light settings) to 51 s (288 k-points) on 16 vCPUs, summing to 3.3 min.", "r²SCAN relaxation, 5 runs (19 atoms): from 14 s (45 k-points, 6 steps) to 2.6 min (288 k-points, 12 steps) on 16 vCPUs, summing to 7.3 min.", "r²SCAN single point with band energies (19 atoms, 140 k-points, bands at 370 k-points): 37 s on 16 vCPUs (Intel Xeon).", "Together these used 3.0 vCPU-hours."]}}